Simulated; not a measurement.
{"formula": "Mg6Au5", "space_group": "Immm", "property": "orbital make-up of the electronic states", "method": {"name": "r²SCAN, with Löwdin's projections of the states", "program": "our DFT code", "known_error": "In our tests on 61 crystals, our DFT code and VASP agreed within 0.05 eV on a centre and 1 point on a share nine times in ten, but another choice of orbitals often changes a share by 10 to 60% of itself, and typically moves a centre by 0.1 eV, or by 0.3 for an early metal's d and 0.7 for a metal's p."}, "notes": ["Our DFT code projects the states on free atoms' orbitals, made orthogonal by Löwdin's method, and our own script averages over energy, so counts and shares are approximate.", "A shell's centre is the mean energy of the middle 80% of its filled states, over all its element's atoms, and its marks are the means around their 10% and 90% points. Its count includes its share of the bonds, so a formally empty shell has one too.", "Energies are from the Fermi level, and states are counted down to −12 eV. A shell may have gaps between its marks, so its centre is a mean and needn't be a level. Weight in a distant band can pull a mark far out, and the centre too.", "Densities of states are of both spins, and are converged to about 5%, except beside narrow peaks and in dips. Those at the Fermi level are averaged over about 0.1 eV, so beside a steep edge they take in its tail.", "These states are calculated without spin–orbit coupling, which would split Au 5d."], "caution": "Some of these results are doubtful; see the notes after them.", "values": {"filled_shells": {"Au 5d": {"electrons_per_atom": 9.8, "centre_eV": -5.09, "lower_mark_eV": -6.1, "upper_mark_eV": -4.0}}, "states_at_the_fermi_level_per_eV_per_atom": 0.3, "mean_states_per_eV_per_atom_in_ranges_from_the_fermi_level": {"−1.5 to 0 eV": 0.3, "−0.3 to 0 eV": 0.31, "0 to 0.3 eV": 0.29, "0 to 1.5 eV": 0.27}, "shares_at_the_fermi_level_percent": {"Au 5d": 7, "the rest": 93}, "states_at_the_fermi_level_per_eV_per_atom_of_its_element": {"Au 5d": 0.043}}, "structure": {"cell": {"a": 4.588, "b": 6.512, "c": 13.722}, "sites": [["Mg", "4g", 0, 0.2554, 0], ["Mg", "8l", 0, 0.2472, 0.3379], ["Au", "2b", 0, 0.5, 0.5], ["Au", "4i", 0, 0, 0.1721], ["Au", "4j", 0.5, 0, 0.3333]], "relaxed_in": "r²SCAN", "starting_structure": "a calculated one from the Alexandria database"}, "ground_state": {"method": "r²SCAN", "program": "our DFT code", "energy_above_hull_meV_per_atom": 19, "magnetic_order": "none"}, "notes_on_the_results": {"notes": ["Within 1.5 eV of the Fermi level the density of states, per eV and atom and averaged over about 0.1 eV, is highest (0.33) at −0.90 eV. Within 1.5 eV of the Fermi level it is lowest (0.25) at the lower end of that range.", "The rest of the states lies in shells that aren't named, such as most elements' outer s, or in no orbital, as between the atoms. At the Fermi level it is so large that the named shells are a poor description. Most metals' empty p shells aren't projected on, so their neighbours' counts and shares take in part of that weight.", "The remaining notes are on the crystal's structure and ground state.", "The crystal's relaxation began in space group C2/m with 11 atoms in the primitive cell, and ended within 0.03 Å of the higher symmetry of space group Immm."]}, "run_times": {"this_property": ["Our DFT code, r²SCAN single point with density of states (11 atoms, 288 k-points, 1,815-point k-mesh for the density of states): 48 s on 16 vCPUs (AMD EPYC)."]}}